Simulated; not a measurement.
{"formula": "La2O2S", "space_group": "P-3m1", "property": "Seebeck coefficient against doping and temperature", "of": {"carriers": "holes"}, "method": {"name": "Boltzmann equation at a constant relaxation time, on HSE06's bands with spin–orbit coupling, as our own script fitted them to its levels and r²SCAN's", "program": "The DFT code and BoltzTraP2 26.3.1"}, "notes": ["BoltzTraP2 interpolated the bands from 126 k-points that symmetry leaves distinct, and misses further points near the edges by about 1 meV.", "Each mass is that of one parabolic band with as many holes and the same conductivity or Seebeck coefficient.", "The values without an axis are for grains of all orientations side by side.", "While one sign of carrier conducts, the coefficient depends on how the relaxation time changes with energy, and not on its length. The second set of values has scattering in proportion to the density of states, which in doped crystals missed measurements by more, nearly always falling short, and sometimes had the wrong sign.", "Doping only moves the Fermi level in the static crystal's bands, which is crude at 10²¹ per cm³. Phonon drag and polarons are left out, and whether the crystal can be so doped or so heated isn't calculated.", "The remaining notes are on the crystal's structure and ground state.", "The gap in r²SCAN is typically 20 to 30% too narrow, by our tests."], "caution": "Some of these results are doubtful; see the notes after them.", "structure": {"cell": {"a": 4.059, "c": 6.963}, "sites": [["La", "2d", "1/3", "2/3", 0.2807], ["O", "2d", "1/3", "2/3", 0.6277], ["S", "1a", 0, 0, 0]], "relaxed_in": "r²SCAN", "starting_structure": "a measured one from the Crystallography Open Database"}, "values": {"net_doping_per_cm3": [1e+18, 1e+19, 1e+20, 1e+21], "seebeck_coefficient_microvolt_per_K": {"300 K": [573, 377, 198, 78], "600 K": [692, 494, 301, 132], "900 K": [752, 554, 357, 174]}, "seebeck_coefficient_with_scattering_by_density_of_states_microvolt_per_K": {"300 K": [491, 296, 124, 40], "600 K": [605, 407, 218, 78], "900 K": [672, 474, 280, 111]}, "seebeck_coefficient_by_axis_microvolt_per_K": {"a": {"300 K": [576, 380, 201, 81], "600 K": [695, 497, 304, 134], "900 K": [752, 554, 358, 172]}, "c": {"300 K": [555, 359, 180, 57], "600 K": [666, 468, 276, 119], "900 K": [748, 550, 356, 192]}}, "conductivity_over_relaxation_time_1e18_per_ohm_m_s": {"300 K": [0.017, 0.17, 1.7, 15], "600 K": [0.016, 0.16, 1.5, 14], "900 K": [0.014, 0.14, 1.4, 13]}, "conductivity_over_relaxation_time_by_axis_1e18_per_ohm_m_s": {"a": {"300 K": [0.022, 0.22, 2.2, 20], "600 K": [0.021, 0.21, 2.0, 19], "900 K": [0.019, 0.19, 1.9, 17]}, "c": {"300 K": [0.0075, 0.074, 0.68, 4.5], "600 K": [0.0055, 0.055, 0.53, 4.1], "900 K": [0.0046, 0.045, 0.45, 3.9]}}, "fermi_level_below_the_valence_band_top_eV": {"300 K": [-0.1, -0.04, 0.03, 0.16], "600 K": [-0.27, -0.15, -0.03, 0.14], "900 K": [-0.47, -0.29, -0.11, 0.1]}, "conductivity_mass_in_electron_masses": {"300 K": [1.6, 1.6, 1.7, 1.9], "600 K": [1.8, 1.8, 1.8, 2.0], "900 K": [2.0, 2.0, 2.0, 2.2]}, "seebeck_mass_in_electron_masses": {"300 K": [1.9, 1.9, 2.0, 2.7], "600 K": [2.3, 2.3, 2.4, 2.6], "900 K": [2.5, 2.5, 2.5, 2.5]}, "highest_power_factor_over_relaxation_time_1e10_W_per_m_K2_s": {"300 K": 9.7, "600 K": 25, "900 K": 39}, "doping_at_that_power_factor_per_cm3": {"300 K": 7e+20, "600 K": 9e+20, "900 K": 1e+21}, "seebeck_coefficient_at_that_power_factor_microvolt_per_K": {"300 K": 96, "600 K": 143, "900 K": 174}, "with_a_coefficient_of_at_least_100_microvolt_per_K": {"highest_power_factor_over_relaxation_time_1e10_W_per_m_K2_s": {"300 K": 9.7}, "doping_at_that_power_factor_per_cm3": {"300 K": 6e+20}, "seebeck_coefficient_at_that_power_factor_microvolt_per_K": {"300 K": 101}}, "gap_of_these_bands_eV": 4.06}, "ground_state": {"method": "r²SCAN", "program": "dft", "energy_above_hull_meV_per_atom": 0, "magnetic_order": "none"}, "notes_on_the_results": {"notes": ["The bands are r²SCAN's, corrected by a fit to HSE06's own levels at 60 k-points. Near the edges the fit misses a point that is left out of it by about 3 meV, on average.", "The bands have a gap of 4.06 eV, against a gap of 3.34 eV in r²SCAN with spin–orbit coupling. HSE06 places f bands only roughly, so these results would be unreliable if the narrow f bands of La lay near a band edge, which this calculation doesn't tell.", "Within 0.3 eV of their top, the valence bands have maxima at A (one valley) and at A (one valley, 0.11 eV lower). Valleys with a barrier of under 15 meV between them count as one.", "The highest power factor is sought among the dopings of 10¹⁷ to 10²¹ per cm³ that give the coefficient the carriers' own sign, and leave the Fermi level within 0.5 eV of the gap. At 900 K it is still rising at one of those limits. At 300 K its coefficient is under 100 μV/K in size, so the carriers' own conduction of heat would leave a poor thermoelectric."], "on_the_method": {"known_error": "In our only tests with gaps over 1 eV in r²SCAN, on three oxides and TiCoSb, whose gaps reach 2.2 eV, it fell short of all 14 measured coefficients, typically by a third."}}, "run_times": {"this_property": ["r²SCAN+SOC single point with band energies, 3 runs (5 atoms, 144 k-points): from 11 s (bands at 4 k-points) to 22 s (bands at 54 k-points) on 4 vCPUs (AMD EPYC), summing to 49 s.", "r²SCAN+SOC single point with band energies (5 atoms, 144 k-points, bands at 104 k-points): 12 s on 16 vCPUs (AMD EPYC).", "Gaussian-process model of a hybrid's correction to the bands, 3 runs: 2 s each on 4 vCPUs (AMD EPYC), summing to 6 s.", "HSE06+SOC single point with band energies, 2 runs (5 atoms, 75 k-points, light settings): 49 s (bands at 20 k-points) and 53 s (bands at 28 k-points) on 16 vCPUs (AMD EPYC).", "BoltzTraP2, band interpolation and Boltzmann transport (5 atoms, 5 bands, 126 irreducible k-points): 7 s on 4 vCPUs (AMD EPYC).", "BoltzTraP2, band interpolation and search for valleys (5 atoms, 5 bands, 126 irreducible k-points): 2 s on 4 vCPUs (Intel Xeon).", "Together these used 35 vCPU-minutes."]}}